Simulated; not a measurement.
{"material": "amorphous SiO₂/largely crystalline HfO₂ with an oxide layer of 75% Y and 25% B", "family": "dipole layers between amorphous silica and largely crystalline hafnia", "design": {"dopant": "Y", "codopant": "B", "share": 25}, "added_cations_1e14_per_cm2": {"B": 1.81, "Y": 5.44}, "method": "Learned potentials made this structure. NEP89 quenched the two films, and PET-MAD relaxed them, and then, with every mass set to 25 u, melted the middle of the stack at 5000 K, held it at 3200 K for 4.5 ps, cooled it to 1400 K in 9 ps and then to 100 K, and relaxed it. r²SCAN at 500 eV (PAW, Γ point, dipole correction) then relaxed it for up to 12 steps, towards 0.12 eV/Å. Atoms tagged 0 stayed where the potentials put them, and those tagged 2 moved as one body. The undoped stacks' and crystalline oxides' values were calculated beforehand in the DFT code, with the same PAW files. A threshold shift is the vacuum step of a blank, which is the same stack with a layer of HfO₂, less this stack's.", "check_against_measurements": "This method missed its check: for six elements, differences between mean shifts were 0.32 V off, where 0.25 was allowed and predicting no change gives 0.44. That supports a large change's direction, and not its size. The other quantities are unchecked. No measured shift was compared for B. Measured with Y alone, in other stacks: −0.14 V for 0.1 nm of its oxide, and −0.22 V for 0.7 nm (Zheng et al., IEEE Transactions on Electron Devices, 2022).", "limits": "There is no silicon channel, gate metal or fixed charge, and the layer was put at the interface by hand. The potentials have no explicit long-range electrostatics. PET-MAD's energies favour large dipoles more than r²SCAN's do, so it probably exaggerates differences between layers. The slab's free faces can set its gap. The melt's height is fixed by an assumed volume for each oxide, which the added thickness mostly repeats.", "note": "This is one small glass. Its step scatters from glass to glass by 0.6 to 1.2 V, depending on the layer, so only the mean of many is a prediction. A state's shares are as the DFT code divides it among the atoms, and another division would give other shares.", "zero_of_the_shifts": "The blank only adds HfO₂ to HfO₂, which should shift nothing, yet its vacuum step lies 0.26 ± 0.05 V from that of the stack with no layer, for an unknown cause. So the zero of these shifts is unsure by about that much, and those from the blank were mostly more negative than the measured ones.", "threshold_shift_of_all_cells_V": {"mean": -0.289, "standard_error": 0.069, "cells": 127, "mean_from_the_stack_with_no_layer": -0.021}, "r2SCAN": {"vacuum_step_hafnia_less_silica_eV": -1.716, "slab_gap_eV": 4.492, "highest_filled_state_shares": {"O": 0.95, "Si": 0.0, "Hf": 0.04, "Y": 0.0, "B": 0.0}, "lowest_empty_state_shares": {"O": 0.39, "Si": 0.0, "Hf": 0.61, "Y": 0.0, "B": 0.0}, "threshold_shift_V": -0.228, "largest_force_left_eV_per_angstrom": 0.117, "dopants": {"B": {"effective_coordination_number": 2.97, "oxygen_bond_angstrom": 1.376, "share_of_its_oxygens_on_Si": 0.33, "share_of_its_oxygens_on_Hf": 0.33}, "Y": {"effective_coordination_number": 5.15, "oxygen_bond_angstrom": 2.253, "share_of_its_oxygens_on_Si": 0.32, "share_of_its_oxygens_on_Hf": 0.59}}, "Si_O_Si_bridges": 44, "oxygens_on_one_Si": 8, "O_O_bonds": 0}, "structure_from_the_learned_potentials": {"cell_angstrom": [10.5, 10.5, 29.0], "elements": "O O O O O Si Si O Si Si Si Si O O O O O O Si O O O Si O Si Si O Si Si O O O O O O Si O O O O Si O O O O Si Si Si O O O Si Si Si O O O O O O O Si O O O Si O O Si Si O O Hf Hf O Hf Hf O Hf O O O O O Hf O O O O Hf O O Hf Hf Hf Hf Hf O Hf O O Hf Hf O O O O O O O O Hf O O Hf O Hf O O O O O Hf O O Hf O O O O O Hf O O O O Hf O Hf O O O Hf O Y Y O Y O Y O Y O O O O Y O O O O O B B", "tags": "11100010101011010011110001001100010111001110101101010011110111000111000021212112221112111112212111112221211122222222222121111112212221112112122211111111111111111111", "positions_angstrom": [[7.589, 0.289, 10.34], [1.119, 7.887, 9.524], [0.906, 8.804, 12.296], [3.056, 2.138, 5.264], [9.836, 2.84, 7.557], [6.588, 8.017, 8.513], [8.085, 7.634, 13.408], [6.633, 6.939, 7.309], [2.682, 8.198, 9.275], [5.746, 5.693, 6.821], [6.49, 3.72, 11.002], [9.728, 3.36, 6.002], [9.727, 9.473, 10.299], [5.612, 4.338, 12.173], [7.892, 8.933, 8.359], [2.529, 0.852, 11.4], [4.562, 0.267, 6.431], [6.863, 2.815, 7.497], [7.775, 6.381, 10.627], [1.084, 3.068, 11.724], [7.396, 2.537, 11.616], [6.614, 7.305, 9.953], [1.737, 2.535, 6.098], [1.404, 1.349, 7.174], [3.181, 6.99, 6.677], [0.312, 6.503, 9.808], [0.522, 5.616, 8.506], [4.098, 9.515, 7.298], [10.062, 9.6, 11.877], [3.875, 1.23, 13.742], [2.936, 9.624, 8.449], [5.341, 8.984, 8.187], [10.031, 4.957, 6.127], [10.442, 0.69, 12.079], [1.696, 6.51, 6.276], [1.046, 1.56, 11.216], [3.43, 8.052, 10.699], [4.717, 6.704, 12.674], [3.284, 7.019, 8.311], [5.412, 4.876, 8.183], [3.85, 0.555, 12.272], [0.615, 1.595, 9.658], [7.464, 4.825, 10.339], [1.871, 3.975, 6.866], [7.107, 6.924, 17.997], [6.883, 3.196, 5.902], [1.45, 4.603, 12.117], [4.415, 5.087, 12.966], [3.531, 8.483, 6.175], [3.058, 4.71, 12.154], [0.426, 2.668, 5.142], [3.662, 7.864, 12.282], [5.512, 3.273, 8.297], [0.095, 1.511, 8.129], [9.231, 6.753, 10.037], [7.709, 6.643, 12.198], [0.924, 5.679, 11.03], [2.137, 1.758, 19.673], [6.562, 4.777, 5.772], [5.269, 0.809, 11.51], [7.208, 0.615, 13.266], [8.639, 10.07, 9.253], [9.449, 0.382, 8.031], [4.343, 6.039, 6.097], [8.344, 2.953, 5.294], [6.907, 0.986, 11.692], [5.572, 2.99, 9.864], [4.066, 9.418, 12.726], [0.892, 5.282, 6.967], [4.426, 1.811, 6.055], [4.299, 2.592, 7.478], [5.72, 2.302, 5.207], [7.432, 1.84, 23.428], [0.432, 3.005, 19.643], [2.179, 0.696, 23.848], [1.05, 8.079, 16.576], [3.931, 1.846, 23.428], [9.25, 1.788, 19.69], [9.143, 0.307, 18.27], [2.176, 5.95, 23.856], [0.428, 3.1, 21.849], [9.179, 8.39, 23.797], [5.738, 6.963, 20.136], [2.233, 4.326, 20.072], [3.92, 2.842, 19.569], [5.683, 0.696, 23.851], [3.791, 1.616, 17.615], [3.885, 6.768, 18.45], [9.16, 9.651, 20.169], [7.43, 2.865, 19.601], [5.597, 4.228, 20.198], [0.426, 5.625, 22.041], [3.926, 7.1, 23.425], [2.324, 0.199, 18.183], [9.179, 9.757, 22.319], [5.624, 5.596, 18.674], [7.367, 8.225, 19.76], [4.043, 4.232, 18.021], [0.274, 8.352, 19.819], [1.659, 3.025, 15.992], [9.176, 5.948, 23.858], [0.428, 1.843, 23.428], [5.68, 9.761, 22.323], [5.667, 1.758, 19.489], [5.678, 5.952, 23.855], [0.443, 4.41, 18.139], [5.816, 9.439, 16.39], [1.298, 7.075, 18.731], [7.431, 0.375, 22.03], [5.678, 3.138, 23.803], [9.179, 3.134, 23.811], [2.178, 9.764, 22.319], [2.175, 8.391, 23.791], [0.428, 8.351, 21.838], [7.429, 7.097, 23.428], [0.428, 0.378, 22.033], [9.178, 4.507, 22.336], [7.438, 3.098, 21.849], [5.675, 8.392, 23.797], [9.727, 7.173, 16.928], [3.929, 8.352, 21.839], [9.194, 4.226, 20.199], [2.286, 5.422, 18.14], [2.193, 9.356, 20.105], [0.631, 8.1, 14.615], [5.702, 0.513, 17.659], [4.115, 9.802, 18.439], [7.433, 8.347, 21.841], [3.928, 5.624, 22.042], [2.267, 9.652, 16.5], [3.932, 0.378, 22.035], [5.678, 4.512, 22.333], [2.18, 3.137, 23.803], [7.595, 1.643, 17.748], [9.765, 3.074, 15.879], [9.134, 7.129, 19.927], [0.427, 7.099, 23.425], [5.746, 9.464, 20.28], [4.116, 8.336, 19.768], [9.177, 0.691, 23.849], [0.349, 9.566, 18.168], [7.43, 5.624, 22.041], [2.176, 4.51, 22.332], [3.93, 3.1, 21.846], [3.791, 2.712, 15.482], [7.779, 8.293, 16.282], [5.814, 1.488, 15.783], [8.068, 1.615, 15.413], [7.482, 9.597, 18.28], [9.063, 5.627, 18.445], [8.738, 6.731, 14.581], [10.432, 5.362, 15.272], [6.859, 8.353, 14.189], [0.392, 1.714, 17.597], [0.734, 4.935, 13.488], [1.791, 6.184, 16.329], [5.523, 10.1, 14.419], [4.359, 4.528, 14.466], [8.882, 10.349, 16.187], [2.459, 7.454, 13.287], [7.262, 4.322, 18.235], [8.915, 8.911, 12.771], [0.464, 2.612, 16.483], [1.28, 8.128, 13.432]]}, "structure_after_r2SCAN": {"cell_angstrom": [10.5, 10.5, 29.0], "elements": "O O O O O Si Si O Si Si Si Si O O O O O O Si O O O Si O Si Si O Si Si O O O O O O Si O O O O Si O O O O Si Si Si O O O Si Si Si O O O O O O O Si O O O Si O O Si Si O O Hf Hf O Hf Hf O Hf O O O O O Hf O O O O Hf O O Hf Hf Hf Hf Hf O Hf O O Hf Hf O O O O O O O O Hf O O Hf O Hf O O O O O Hf O O Hf O O O O O Hf O O O O Hf O Hf O O O Hf O Y Y O Y O Y O Y O O O O Y O O O O O B B", "tags": "11100010101011010011110001001100010111001110101101010011110111000111000021212112221112111112212111112221211122222222222121111112212221112112122211111111111111111111", "positions_angstrom": [[7.629, 0.302, 10.305], [1.137, 7.91, 9.505], [1.003, 8.853, 12.188], [3.056, 2.138, 5.264], [9.836, 2.84, 7.557], [6.588, 8.017, 8.513], [8.164, 7.684, 13.362], [6.633, 6.939, 7.309], [2.698, 8.208, 9.267], [5.746, 5.693, 6.821], [6.551, 3.761, 10.942], [9.728, 3.36, 6.002], [9.78, 9.513, 10.258], [5.718, 4.387, 12.141], [7.892, 8.933, 8.359], [2.612, 0.897, 11.344], [4.562, 0.267, 6.431], [6.863, 2.815, 7.497], [7.817, 6.409, 10.619], [1.195, 3.112, 11.679], [7.491, 2.589, 11.515], [6.643, 7.33, 9.963], [1.737, 2.535, 6.098], [1.404, 1.349, 7.174], [3.181, 6.99, 6.677], [0.351, 6.522, 9.795], [0.522, 5.616, 8.506], [4.098, 9.515, 7.298], [10.144, 9.648, 11.821], [3.964, 1.324, 13.682], [2.936, 9.624, 8.449], [5.341, 8.984, 8.187], [10.031, 4.957, 6.127], [10.529, 0.732, 12.052], [1.696, 6.51, 6.276], [1.125, 1.602, 11.181], [3.489, 8.098, 10.664], [4.825, 6.784, 12.595], [3.284, 7.019, 8.311], [5.412, 4.876, 8.183], [3.926, 0.616, 12.231], [0.641, 1.621, 9.643], [7.512, 4.866, 10.268], [1.871, 3.975, 6.866], [7.349, 7.219, 17.874], [6.883, 3.196, 5.902], [1.555, 4.647, 12.073], [4.536, 5.183, 12.911], [3.531, 8.483, 6.175], [3.164, 4.759, 12.148], [0.426, 2.668, 5.142], [3.757, 7.937, 12.236], [5.512, 3.273, 8.297], [0.095, 1.511, 8.129], [9.282, 6.789, 10.063], [7.758, 6.651, 12.197], [1.043, 5.718, 10.984], [2.348, 2.07, 19.528], [6.562, 4.777, 5.772], [5.367, 0.85, 11.503], [7.358, 0.72, 13.203], [8.66, 10.064, 9.231], [9.449, 0.382, 8.031], [4.343, 6.039, 6.097], [8.344, 2.953, 5.294], [7.004, 1.045, 11.638], [5.578, 3.009, 9.868], [4.14, 9.487, 12.696], [0.892, 5.282, 6.967], [4.426, 1.811, 6.055], [4.299, 2.592, 7.478], [5.72, 2.302, 5.207], [7.669, 2.158, 23.268], [0.651, 3.316, 19.491], [2.416, 1.014, 23.688], [1.28, 8.351, 16.465], [4.168, 2.165, 23.268], [9.472, 2.102, 19.546], [9.37, 0.621, 18.117], [2.413, 6.268, 23.696], [0.665, 3.418, 21.689], [9.416, 8.708, 23.637], [5.971, 7.269, 19.99], [2.457, 4.642, 19.918], [4.14, 3.143, 19.426], [5.92, 1.014, 23.691], [4.003, 1.905, 17.495], [4.118, 7.07, 18.306], [9.401, 9.97, 20.016], [7.647, 3.166, 19.452], [5.826, 4.539, 20.049], [0.663, 5.943, 21.881], [4.163, 7.418, 23.266], [2.532, 0.487, 18.054], [9.416, 10.076, 22.159], [5.851, 5.899, 18.534], [7.601, 8.525, 19.611], [4.27, 4.528, 17.88], [0.498, 8.658, 19.664], [1.836, 3.268, 15.855], [9.413, 6.266, 23.698], [0.665, 2.161, 23.269], [5.917, 10.079, 22.163], [5.884, 2.068, 19.356], [5.915, 6.27, 23.695], [0.667, 4.712, 17.973], [6.033, 9.689, 16.308], [1.559, 7.388, 18.589], [7.668, 0.693, 21.87], [5.915, 3.456, 23.643], [9.416, 3.453, 23.651], [2.415, 10.082, 22.159], [2.412, 8.709, 23.632], [0.665, 8.669, 21.679], [7.666, 7.415, 23.268], [0.665, 0.696, 21.873], [9.415, 4.825, 22.176], [7.675, 3.416, 21.69], [5.912, 8.71, 23.638], [9.958, 7.494, 16.837], [4.166, 8.67, 21.679], [9.424, 4.54, 20.045], [2.528, 5.722, 17.994], [2.42, 9.673, 19.948], [0.756, 8.296, 14.529], [5.926, 0.789, 17.534], [4.328, 10.096, 18.293], [7.67, 8.665, 21.681], [4.165, 5.942, 21.882], [2.488, 9.936, 16.362], [4.169, 0.696, 21.875], [5.916, 4.83, 22.173], [2.417, 3.456, 23.643], [7.797, 1.936, 17.616], [9.941, 3.309, 15.766], [9.373, 7.439, 19.782], [0.664, 7.417, 23.265], [5.98, 9.777, 20.108], [4.348, 8.639, 19.617], [9.414, 1.009, 23.689], [0.569, 9.863, 18.012], [7.668, 5.942, 21.882], [2.413, 4.829, 22.172], [4.167, 3.418, 21.686], [3.944, 2.868, 15.364], [8.016, 8.561, 16.165], [5.998, 1.71, 15.653], [8.238, 1.892, 15.246], [7.73, 9.888, 18.134], [9.28, 5.928, 18.307], [8.878, 6.849, 14.545], [10.65, 5.57, 15.214], [6.96, 8.45, 14.131], [0.593, 1.987, 17.474], [0.805, 4.993, 13.419], [2.02, 6.457, 16.191], [5.67, 10.248, 14.338], [4.533, 4.7, 14.434], [9.079, 10.653, 16.036], [2.549, 7.517, 13.228], [7.484, 4.618, 18.091], [9.006, 8.935, 12.7], [0.644, 2.859, 16.349], [1.394, 8.235, 13.344]]}, "run_times": ["melt and quench of 2 cells with the learned potential PET-MAD, 64 runs (164 atoms): 1,966 to 5,581 s each on 4 vCPUs (AMD EPYC, Intel Xeon).", "r²SCAN relaxation, 127 runs (164 atoms): 121 to 955 s each on 16 vCPUs (AMD EPYC, Intel Xeon).", "HSE06 single point, 4 runs (164 atoms): 541 to 671 s each on 16 vCPUs (AMD EPYC)."]}